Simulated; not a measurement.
{"formula": "C20H20F6O4PS8", "space_group": "P-1", "property": "plasma frequency and Fermi velocity", "method": {"name": "r²SCAN+rVV10", "program": "The DFT code and BoltzTraP2 26.3.1", "known_error": "In our tests on 28 metals, its plasma frequencies missed the measured ones by 13% in the median and were mostly too high, most of all in the magnets Fe and FeSn, at 1.7 and 2.6 times the measured."}, "notes": ["BoltzTraP2 interpolated the bands from 496 irreducible k-points. The sums over the Fermi surface are at 300 K, without spin–orbit coupling. The plasma frequency is Drude's, unscreened. All electrons are taken to have one mean free path λ, which isn't calculated. Correlations that make electrons heavier are left out."], "caution": "Some of these results are doubtful; see the notes after them.", "structure": {"cell": {"a": 6.86, "b": 7.495, "c": 13.866, "alpha": 98.28, "beta": 91.87, "gamma": 114.51}, "sites": [["C", "2i", 0.0972, 0.1328, 0.7], ["C", "2i", 0.1763, 0.3099, 0.6505], ["C", "2i", 0.2407, 0.6579, 0.0833], ["C", "2i", 0.2521, 0.5039, 0.5054], ["C", "2i", 0.2621, 0.5624, 0.2317], ["C", "2i", 0.2672, 0.5038, 0.6925], ["C", "2i", 0.2694, 0.558, 0.4148], ["C", "2i", 0.3142, 0.5886, 0.7992], ["C", "2i", 0.3492, 0.7565, 0.2753], ["C", "2i", 0.4354, 0.847, 0.1253], ["H", "2i", 0.0749, 0.9584, 0.3212], ["H", "2i", 0.0931, 0.679, 0.0891], ["H", "2i", 0.1193, 0.1752, 0.7795], ["H", "2i", 0.1805, 0.0383, 0.6793], ["H", "2i", 0.2208, 0.6735, 0.8206], ["H", "2i", 0.2753, 0.4702, 0.8425], ["H", "2i", 0.2533, 0.6076, 0.0071], ["H", "2i", 0.4175, 0.175, 0.8783], ["H", "2i", 0.4461, 0.9673, 0.0875], ["H", "2i", 0.4849, 0.6895, 0.8175], ["P", "1a", 0, 0, 0], ["O", "2i", 0.2267, 0.4987, 0.1345], ["O", "2i", 0.4175, 0.9119, 0.2271], ["S", "2i", 0.1435, 0.2581, 0.5222], ["S", "2i", 0.1855, 0.3836, 0.3069], ["S", "2i", 0.3392, 0.6773, 0.613], ["S", "2i", 0.3788, 0.8076, 0.4023], ["F", "2i", 0.1492, 0.0703, 0.1032], ["F", "2i", 0.1472, 0.8945, 0.9538], ["F", "2i", 0.1548, 0.205, 0.964]], "relaxed_in": "r²SCAN+rVV10", "starting_structure": "a measured one from the Crystallography Open Database"}, "values": {"plasma_frequency_eV": 0.79, "rms_fermi_velocity_1e5_m_per_s": 2.07, "resistivity_times_mean_free_path_1e-16_ohm_m2": 168, "lowest_plasma_frequency_eV": 0.01, "highest_plasma_frequency_eV": 1.26, "resistivity_times_mean_free_path_along_best_axis_1e-16_ohm_m2": 65.0, "resistivity_times_mean_free_path_along_worst_axis_1e-16_ohm_m2": null}, "ground_state": {"method": "r²SCAN+rVV10", "program": "dft", "energy_above_hull_meV_per_atom": 220, "magnetic_order": "none"}, "notes_on_the_results": {"notes": ["The plasma frequency is 1.26 eV along a, 0.50 at 10° from the normal to the ac plane and 0.01 normal to the ab plane, with a root mean square of 0.79. On their own k-mesh, these sums have 0.059 states per eV and atom at the Fermi level.", "The resistivity times λ is 65.0 × 10⁻¹⁶ Ω m² along a, 410 at 10° from the normal to the ac plane and over 100000 normal to the ab plane, with a harmonic mean of 168. A product of over 999 isn't given as a value, since it is only rough, and the k-mesh's noise can make it far too low.", "A plasma frequency under 0.2 eV may be mostly the k-mesh's noise.", "The remaining notes are on the crystal's structure and ground state.", "The ground state's Fermi level lies about 2.0 eV above a gap of about 0.7 eV, with 7 electrons between them for every 59 atoms, and about 0.2 eV below a gap of about 1.1 eV, with 1 hole between them for every 59 atoms."]}, "run_times": {"this_property": ["r²SCAN+rVV10 single point with band energies, 5 runs (59 atoms, 80 k-points): from 37 s (bands at 64 k-points) to 4.2 min (bands at 496 k-points) on 16 vCPUs, summing to 9.0 min.", "BoltzTraP2, band interpolation and Boltzmann transport, 3 runs (59 atoms, 2 bands): from 2 s (64 irreducible k-points) to 2 s (496 irreducible k-points) on 4 vCPUs (AMD EPYC), summing to 6 s.", "Together these used 2.4 vCPU-hours."]}}